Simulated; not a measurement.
{"formula": "Ti2FePdCu2Al2", "space_group": "P-4m2", "property": "plasma frequency and Fermi velocity", "method": {"name": "r²SCAN", "program": "The DFT code and BoltzTraP2 26.3.1", "known_error": "In our tests on 28 metals, its plasma frequencies missed the measured ones by 13% in the median and were mostly too high, most of all in the magnets Fe and FeSn, at 1.7 and 2.6 times the measured."}, "notes": ["BoltzTraP2 interpolated the bands from 100 irreducible k-points. The sums over the Fermi surface are at 300 K, without spin–orbit coupling. The plasma frequency is Drude's, unscreened. All electrons are taken to have one mean free path λ, which isn't calculated. Correlations that make electrons heavier are left out.", "These are the figures of the magnetic order that is given, and can change much with that order.", "The remaining notes are on the crystal's structure and ground state.", "r²SCAN puts the magnetic metals Cr, Fe and Co too low in energy beside many of their compounds, so one that has been made can seem unstable, most of all where that element is among its competing phases.", "r²SCAN can give a metal moments that are too large, or that the real one lacks, and can choose the wrong order."], "values": {"plasma_frequency_eV": 3.56, "rms_fermi_velocity_1e5_m_per_s": 3.32, "resistivity_times_mean_free_path_1e-16_ohm_m2": 14.0, "lowest_plasma_frequency_eV": 3.51, "highest_plasma_frequency_eV": 3.58, "resistivity_times_mean_free_path_along_best_axis_1e-16_ohm_m2": 13.8, "resistivity_times_mean_free_path_along_worst_axis_1e-16_ohm_m2": 14.2}, "structure": {"cell": {"a": 4.243, "c": 6.093}, "sites": [["Ti", "2g", 0, 0.5, 0.2396], ["Fe", "1a", 0, 0, 0], ["Pd", "1c", 0.5, 0.5, 0.5], ["Cu", "1b", 0.5, 0.5, 0], ["Cu", "1d", 0, 0, 0.5], ["Al", "2g", 0, 0.5, 0.759]], "relaxed_in": "r²SCAN", "starting_structure": "a calculated one from the Open Quantum Materials Database"}, "ground_state": {"method": "r²SCAN", "program": "dft", "energy_above_hull_meV_per_atom": 11, "magnetic_order": "antiferromagnetic"}, "notes_on_the_results": {"notes": ["The plasma frequency is 3.58 eV in the ab plane and 3.51 along c, with a root mean square of 3.56. On their own k-mesh, these sums have 0.60 states per eV and atom at the Fermi level.", "The resistivity times λ is 13.8 × 10⁻¹⁶ Ω m² in the ab plane and 14.2 along c, with a harmonic mean of 14.0."]}, "run_times": {"this_property": ["r²SCAN single point with band energies, 3 runs (16 atoms, 392 k-points, spin-polarised): from 34 s (bands at 45 k-points) to 2.0 min (bands at 320 k-points) on 16 vCPUs (AMD EPYC), summing to 3.3 min.", "BoltzTraP2, band interpolation and Boltzmann transport, 2 runs (16 atoms, 18 bands): 5 s (45 irreducible k-points) and 6 s (100 irreducible k-points) on 4 vCPUs (AMD EPYC).", "Together these used 54 vCPU-minutes."]}}